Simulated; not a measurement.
{"formula": "Na2MnHfS4", "space_group": "P2/m", "property": "magnetic ground state among collinear orders", "method": {"name": "r²SCAN", "program": "dft", "known_error": "On insulators without a U in our tests, it told rightly whether a magnet has a net moment or is an antiferromagnet in 124 of 135, missed measured ordered moments by 0.4 μB on average, and gave an order to 9 of 22 that really have none. Its competing phases and elements may have used any of our builds. Put on one zero, their energies agreed within 0.13 meV per atom in nine of ten, but about one magnetic run in fifty ended in another state."}, "notes": ["The moments are spins alone, and a site's is that within a sphere whose radius is about 0.4 of its atom's shortest bond.", "The values with spin–orbit coupling rest on a further run, with no atom moved and the spins started along c. All the others leave it out."], "caution": "Some of these results are doubtful; see the notes after them.", "structure": {"cell": {"a": 6.501, "b": 3.737, "c": 6.904, "beta": 108.4}, "sites": [["Na", "1a", 0, 0, 0], ["Na", "1e", 0.5, 0.5, 0], ["Mn", "1f", 0, 0.5, 0.5], ["Hf", "1g", 0.5, 0, 0.5], ["S", "2m", 0.2439, 0, 0.7122], ["S", "2n", 0.2688, 0.5, 0.2798]], "relaxed_in": "r²SCAN", "starting_structure": "a calculated one from the Alexandria database"}, "values": {"magnetic_order": "antiferromagnetic", "kind_of_order_is_decided_in_this_method": true, "net_moment_μB_per_formula_unit": 0.0, "site_moments_μB": {"Mn": [4.36, -4.36]}, "with_spin_orbit": {"sizes_of_spin_moments_μB": {"Mn": 4.36}}, "without_it_on_the_same_k_points": {"sizes_of_spin_moments_μB": {"Mn": 4.36}}, "list_of_orders": [{"order": "the ground state's order (spins opposed in all of the Mn–Mn pairs at 3.74 Å, none at 6.50 Å and none at 6.90 Å)", "energy_meV_per_magnetic_atom": -12.6}, {"order": "spins opposed in all of the Mn–Mn pairs at 3.74 Å, none at 6.50 Å and all at 6.90 Å", "energy_meV_per_magnetic_atom": -12.2}, {"order": "spins opposed in none of the Mn–Mn pairs at 3.74 Å, all at 6.50 Å and none at 6.90 Å", "energy_meV_per_magnetic_atom": -9.8}, {"order": "spins opposed in none of the Mn–Mn pairs at 3.74 Å, all at 6.50 Å and all at 6.90 Å", "energy_meV_per_magnetic_atom": -9.8}, {"order": "parallel spins", "energy_meV_per_magnetic_atom": 0}]}, "ground_state": {"method": "r²SCAN", "program": "dft", "energy_above_hull_meV_per_atom": 26}, "notes_on_the_results": {"notes": ["By their coarse meshes of k-points, the list's energies can be several meV off.", "Spins are opposed in all of the Mn–Mn pairs at 3.74 Å. The spins form alternating (010) layers, 3.7 Å apart.", "This is the lowest state found from nine collinear starts. The list's distances and energies, per Mn, are from rougher runs with fewer k-points, on the structure relaxed from parallel spins. With the full k-points, and relaxed only where that promised a gain, this state lies 12.5 meV per Mn below parallel spins. Relaxing this order promised next to no gain, so its structure is the one to which the parallel start relaxed. The list leaves out further states, from −7.9 up.", "Without a U, the gap in r²SCAN of a compound with moments on an open d shell can be several times too narrow."]}}